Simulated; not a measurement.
{"film": "amorphous SiOCN with 11% H", "gas": "Ne", "method": "Plane-wave PAW DFT in VASP 6.6.1, at Γ, in fixed periodic cells with one neutral molecule or atom of the gas. The learned potential PET-MAD-S 1.6, with D3, proposed the sites and paths, and chose the optimiser's steps. Any structure here was then relaxed on r²SCAN+rVV10's own forces, with a cutoff of 400 eV and VASP's standard PAW datasets for most non-metals. Those settings also gave the vibrations, and leave multiple bonds such as N₂'s about 1% too long. Energies are single points at those structures, with more accurate datasets and a cutoff of 600 eV, in r²SCAN+rVV10, rev-vdW-DF2, PBE0-D3(BJ) and r²SCAN. The last lacks long-range dispersion, and any of them may prefer another site or path than the first's. Spin is assumed to be absent. Energies have no zero-point or thermal term, unless they say so.", "cells": "The film is modelled by 5 periodic cells, with no surface, which were chosen from 12 for a low energy and a wide gap. Each was built from chosen groups, with no dangling bond, by Wooten, Winer and Weaire's bond switching on our own rough springs, at a chosen 2.25 g/cm³, so its chemistry is assumed, and a deposited film has more defects. The learned potential PET-MAD-S 1.6 then relaxed each, with or without a brief anneal, and kept whichever of 40 or more local disturbances lowered it, and r²SCAN+rVV10 relaxed it to zero stress. This case tried 5 of them, with their atoms relaxed again in VASP.", "check_against_measurements": "This case has no verdict of its own. r²SCAN+rVV10's medians, with zero-point energy, were compared with measurements by marks that were set beforehand. For He, Ne, H₂, O₂, Ar and N₂ in plain, melt-quenched amorphous SiO₂ they're 0.07 eV from silica glass's heats of solution on average, and five bind too strongly. That passes the mark of 0.1 eV, but is 64% of their mean size, so it shows little more than that they're small. SiO₂ of ordinary density that was built by bond switching does the same.", "known_errors": "These are in r²SCAN+rVV10, with percentages of the values' mean size. A case's cells scatter by 0.12 eV (33%) on average, as a standard deviation, so a median of five is itself rough. In cells of 22 films, nearly all of light elements, eight k-points, relaxing at the final settings, or single points in a second code (our DFT code) each moved the value by at most 0.006 eV (under 2%) on average, as did eight copies of the cell with one molecule, in the learned potential. A harder search from another seed found a site more than 0.05 eV lower in 1 of 30 cells, by 0.38 eV (57% of that one).", "film_alone": {"atoms_in_a_cell": {"Si": 40, "O": 40, "N": 18, "C": 10, "H": 14}, "density_g_per_cm3": 2.34, "median_gap_at_Γ_eV": {"r²SCAN+rVV10": 4.68, "rev-vdW-DF2": 4.05, "PBE0-D3(BJ)": 6.46, "r²SCAN": 4.78}}, "definitions": "A cell's energy of solution is that of moving one molecule or atom from the vacuum to the lowest site found in that cell, and is negative where it binds. The gas has to stay whole, with no new covalent bond, though it may bind to a metal's ion, and H₂O, NH₃, HF and H₂ to any cation. The potential relaxed it from dozens of starts in each cell, and r²SCAN+rVV10 from the lowest few of those. A real film also has rare sites that cells so small lack, which could hold the first of a gas more tightly. The gas's vibrations are harmonic, with the film held. One whose force constant is negative or under 0.05 eV/Å² is listed as soft, and is raised to that wherever it's used. The film's strain energy is that of its atoms as they stand, with the gas taken away, minus the relaxed film's. Two of the film's atoms count as bonded up to 0.33 Å beyond their covalent radii's sum, but not a metal to a metal, Si or Ge, nor two cations that only share an edge. A bond is listed as broken or made only if their distance also changes by more than 0.5 Å.", "cells_with_a_value": 5, "median_energy_of_solution_eV": {"r²SCAN+rVV10": -0.15, "rev-vdW-DF2": -0.11, "PBE0-D3(BJ)": -0.09, "r²SCAN": -0.06}, "methods_with_dispersion_agree": {"on_the_sign": true, "spread_eV": 0.06, "as_a_percent_of_r²SCAN+rVV10's": 40}, "r²SCAN+rVV10's_median_with_the_gas's_zero-point_energy_eV": -0.14, "by_cell": {"cell 1": {"energy_above_the_free_gas_eV": {"r²SCAN+rVV10": -0.15, "rev-vdW-DF2": -0.12, "PBE0-D3(BJ)": -0.09, "r²SCAN": -0.06}, "r²SCAN+rVV10": {"zero-point_energy_above_the_free_gas's_eV": 0.01, "gas's_wavenumbers_per_cm": ["soft", 40, 60], "nearest_contacts_Å": "Ne···H 2.91, Ne···O 3.07, Ne···O 3.14, Ne···H 3.14, Ne···O 3.19, Ne···O 3.28", "gas's_Bader_charge": -0.01, "from_its_centre_to_the_untouched_film's_nearest_atom_Å": 2.91, "film's_largest_move_Å": "H 0.01", "film's_strain_energy_eV": 0.0, "film's_bonds_changed": "none", "film's_atoms_within_4_Å_of_that_centre": "H -2.71 0.99 -0.41; O 1.61 2.45 -0.90; O -1.73 -2.48 -0.83; H -0.59 2.79 1.32; O -2.31 -0.43 -2.16; O -0.83 -2.78 1.54; O -0.03 -1.36 -3.01; O 3.25 0.61 0.04; Si -1.20 -0.26 -3.35; O 2.94 -2.06 0.64; N -1.45 3.08 1.77; N -0.44 1.25 -3.62; Si 3.19 2.14 -0.51; Si -1.58 -3.56 0.35; C -3.45 1.80 -0.39; Si -2.83 -1.96 -1.87; Si -0.17 -2.55 2.99; N 1.51 -2.15 2.97"}}, "cell 2": {"energy_above_the_free_gas_eV": {"r²SCAN+rVV10": -0.15, "rev-vdW-DF2": -0.11, "PBE0-D3(BJ)": -0.09, "r²SCAN": -0.06}, "r²SCAN+rVV10": {"zero-point_energy_above_the_free_gas's_eV": 0.01, "gas's_wavenumbers_per_cm": [30, 40, 60], "nearest_contacts_Å": "Ne···H 2.57, Ne···H 2.59, Ne···H 2.82, Ne···O 3.23, Ne···O 3.32, Ne···N 3.37", "gas's_Bader_charge": -0.02, "from_its_centre_to_the_untouched_film's_nearest_atom_Å": 2.57, "film's_largest_move_Å": "H 0.02", "film's_strain_energy_eV": 0.0, "film's_bonds_changed": "none", "film's_atoms_within_4_Å_of_that_centre": "H 2.46 0.11 -0.73; H 0.83 -2.34 0.74; H -0.73 1.93 -1.93; O -3.16 0.36 -0.56; O 0.03 -0.01 -3.32; N 0.51 -3.29 0.53; N 0.24 -2.63 -2.20; N 3.31 -0.03 -1.28; C -1.59 1.88 -2.62; Si -0.47 -3.47 -0.84; Si -2.91 0.69 -2.13; O -2.01 -2.96 -0.88; Si -0.66 -1.52 -3.30; N 2.21 -0.63 2.93; H 2.98 -0.15 2.47; O -0.29 -0.38 3.87"}}, "cell 3": {"energy_above_the_free_gas_eV": {"r²SCAN+rVV10": -0.15, "rev-vdW-DF2": -0.11, "PBE0-D3(BJ)": -0.09, "r²SCAN": -0.06}, "r²SCAN+rVV10": {"zero-point_energy_above_the_free_gas's_eV": 0.01, "gas's_wavenumbers_per_cm": [30, 40, 60], "nearest_contacts_Å": "Ne···H 2.70, Ne···H 3.01, Ne···H 3.12, Ne···O 3.15, Ne···O 3.20, Ne···C 3.32", "gas's_Bader_charge": -0.01, "from_its_centre_to_the_untouched_film's_nearest_atom_Å": 2.68, "film's_largest_move_Å": "H 0.03", "film's_strain_energy_eV": 0.0, "film's_bonds_changed": "none", "film's_atoms_within_4_Å_of_that_centre": "H -2.59 -0.74 -0.15; H -2.57 -0.32 1.54; H -1.67 -0.55 -2.58; O 1.15 -0.49 -2.89; O 2.54 -0.87 1.72; C -3.07 -0.97 0.81; O 2.45 -2.21 -0.57; O 0.48 1.94 -2.69; O 0.77 -2.71 2.00; Si 1.51 -1.50 2.80; Si 3.34 -1.18 0.35; O 3.53 0.22 -0.45; Si 0.11 0.58 -3.53; O 0.78 -0.25 3.54; O -2.77 2.24 0.71; N -1.51 0.03 -3.40; O -2.84 1.72 -2.02"}}, "cell 4": {"energy_above_the_free_gas_eV": {"r²SCAN+rVV10": -0.14, "rev-vdW-DF2": -0.1, "PBE0-D3(BJ)": -0.09, "r²SCAN": -0.06}, "r²SCAN+rVV10": {"zero-point_energy_above_the_free_gas's_eV": 0.01, "gas's_wavenumbers_per_cm": ["soft", 40, 50], "nearest_contacts_Å": "Ne···H 2.65, Ne···O 3.04, Ne···O 3.16, Ne···O 3.39, Ne···H 3.44, Ne···N 3.47", "gas's_Bader_charge": -0.01, "from_its_centre_to_the_untouched_film's_nearest_atom_Å": 2.65, "film's_largest_move_Å": "H 0.01", "film's_strain_energy_eV": 0.0, "film's_bonds_changed": "none", "film's_atoms_within_4_Å_of_that_centre": "H 1.65 2.06 -0.30; O -1.05 -1.96 2.07; O 1.89 -1.95 1.61; O -2.52 -2.22 -0.45; H -3.26 1.07 0.05; N 3.39 -0.69 -0.21; N 2.64 2.24 -0.20; O 2.88 0.64 2.02; Si -0.80 -1.01 3.41; H -0.50 -2.62 -2.50; Si 3.53 0.92 0.55; O -1.93 0.13 3.15; H -3.11 1.24 -1.72; N 0.93 -0.68 3.62; C -3.64 0.71 -0.92; Si 3.22 -2.15 0.77; Si -3.67 -1.14 -0.94"}}, "cell 5": {"energy_above_the_free_gas_eV": {"r²SCAN+rVV10": -0.15, "rev-vdW-DF2": -0.1, "PBE0-D3(BJ)": -0.08, "r²SCAN": -0.05}, "r²SCAN+rVV10": {"zero-point_energy_above_the_free_gas's_eV": 0.01, "gas's_wavenumbers_per_cm": [40, 50, 60], "nearest_contacts_Å": "Ne···H 2.87, Ne···O 2.99, Ne···O 3.05, Ne···O 3.09, Ne···O 3.13, Ne···O 3.33", "gas's_Bader_charge": -0.01, "from_its_centre_to_the_untouched_film's_nearest_atom_Å": 2.88, "film's_largest_move_Å": "H 0.05", "film's_strain_energy_eV": 0.0, "film's_bonds_changed": "none", "film's_atoms_within_4_Å_of_that_centre": "H -0.09 -2.87 0.04; O 1.93 0.26 -2.27; O -1.34 2.74 0.11; O 2.97 0.83 0.24; O -2.20 -1.26 -1.83; O 0.22 -1.71 -2.84; Si -1.08 -2.38 -2.15; O -0.26 1.69 -3.01; C -0.73 -3.41 -0.68; Si 1.34 1.66 -2.86; O -3.60 -0.11 0.06; Si 2.75 2.38 -0.27; O 1.95 2.64 -1.70; Si -0.22 3.66 0.91; C 1.69 3.42 0.91; H -1.70 -3.56 -0.19; H -2.85 1.97 1.92"}}}, "run_times": ["r²SCAN+rVV10 relaxation and vibrations of the free gas, in VASP (1 atoms): 50 s on 16 vCPUs (AMD EPYC).", "single points in r²SCAN+rVV10, then rev-vdW-DF2, then r²SCAN, then PBE0-D3(BJ), in VASP, 16 runs (1 to 123 atoms): 209 to 2,182 s each on 16 vCPUs (AMD EPYC, Intel Xeon).", "r²SCAN+rVV10 relaxation of the film alone, in VASP, 7 runs (122 atoms): 182 to 496 s each on 16 vCPUs (AMD EPYC, Intel Xeon).", "the search for sites and paths with the learned potential PET-MAD-S 1.6, 5 runs (123 atoms): 789 to 2,143 s each on 16 vCPUs (AMD EPYC).", "r²SCAN+rVV10 relaxation of the gas at a site, in VASP, 20 runs (123 atoms): 169 to 607 s each on 16 vCPUs (AMD EPYC, Intel Xeon).", "r²SCAN+rVV10 search for the saddle at a top, in VASP, 19 runs (123 atoms): 352 to 2,372 s each on 16 vCPUs (AMD EPYC, Intel Xeon).", "r²SCAN+rVV10 relaxations from both sides of the highest top, in VASP, 5 runs (123 atoms): 1,181 to 1,912 s each on 16 vCPUs (AMD EPYC, Intel Xeon).", "single points in r²SCAN+rVV10, in VASP, 10 runs (122 atoms): 172 to 346 s each on 16 vCPUs (AMD EPYC, Intel Xeon).", "r²SCAN+rVV10 vibrations of the gas in the held film, in VASP, 10 runs (123 atoms): 378 to 660 s each on 16 vCPUs (AMD EPYC, Intel Xeon)."]}